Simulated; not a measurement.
{"material": "amorphous Si₀.₆Ba₀.₄O₁.₆ on Si₃Ge", "family": "amorphous insulators on silicon, germanium and other cubic channels", "design": {"channel": "Si3Ge", "host": "Si", "guest": "Ba", "share": 0.4, "nitrogen": 0}, "what": "band alignment of amorphous Si₀.₆Ba₀.₄O₁.₆ and Si₃Ge(001), as the mean of 10 stacks", "method": "A stack is periodic, with two abrupt interfaces on Si₃Ge(001), and has no native oxide, interlayer, hydrogen or fixed charge. The insulator has just enough extra anions to take the electrons of the faces' cut bonds. The channel is an unstrained, ordered cell of eight atoms, and not a random alloy. The insulator was melted and quenched between the faces by the learned potential PET-MAD, with every mass set to 25 u, under restraints that keep the channel whole, its back bonds free of anions, the anions apart and the film unpolarised. Then r²SCAN relaxed it for up to about eight steps at one k-point, with the channel's inner planes held, and lined up the two sides by the potentials at their atoms. The insulator's edges are medians over 6 cells of the glass alone, which PET-MAD quenched and r²SCAN relaxed. They are from PBE0 with 1/ε∞ of exact exchange, in one snapshot of PET-MAD's zero-point and 300 K vibrations. The channel's edges are HSE06's at r²SCAN's lattice, with the valence edge raised as spin–orbit coupling raises r²SCAN's. The code is our DFT code, but for the channel's lattice and spin–orbit shift and the glass's ε∞, which are VASP's. The optical permittivity is from r²SCAN in VASP.", "check_against_measurements": {"summary": "This method failed its check, against internal photoemission from one group on 12 channels and photoemission from seven groups on silicon. Between channels, a change in the insulator's conduction edge over the channel's valence edge was 0.68 eV off (root mean square), where 0.5 was allowed and predicting no change gives 0.70. A change of insulator was 0.69 eV off for electrons, against 0.64, and 0.87 for holes, against 0.92. Without silica, both were about twice as far off as predicting no change. Against internal photoemission, the conduction edges of insulators other than silica lay 0.5 eV too low on silicon, on average, and 0.5 eV too high on germanium. Barriers for holes were 0.7 eV too high on average, and Al₂O₃'s and HfO₂'s on silicon 0.9 to 2.3 eV too high. Nine of the alloy channels weren't compared, SiGe among them. The channel's gap, which the barrier for electrons subtracts, is unchecked, as are the density, the permittivity and the bonds.", "properties": {}}, "caveats": ["The potential feels no long-range field, and it sets where the ions near the interface end up, and so the interface's dipole. Melting eight pairs again in r²SCAN moved their mean barriers by up to 0.7 eV, and the standard errors leave that out.", "A stack has a gap if r²SCAN gives it over 0.3 eV at its one k-point. The others are averaged in, and the mean is unsound if they are the majority.", "By our own rule, a cell is partly crystallised if its cations' strongest Bragg peak is over half a perfect crystal's. Glassy ones have 0.15 to 0.4 of it, and some lie between.", "The hybrid's gaps of these glasses can miss those of real films by about 2 eV either way. Silica's is 9.9 eV against a measured 8.9 (Afanas'ev and Stesmans, 2000)."], "against_photoemission": "This very pair wasn't compared. In the check's Si₀.₆Hf₀.₄O₂ on Si, the insulator's conduction edge over the channel's valence edge is 0.28 eV above one group's measured value, and the barrier for holes is 1.22 eV above one group's measured value. In the check's SiO₂ on Si, the insulator's conduction edge over the channel's valence edge is 0.11 eV below the median of 3 series of measurements (whose values span 0.2 eV), and the barrier for holes is 1.13 eV above the median of 5 series of measurements (whose values span 0.5 eV). This design may miss by another amount.", "percent_of_stacks_with_a_gap": 90.0, "channel_gap_ev": 0.915, "values": {"electron_barrier_ev": 2.31, "hole_barrier_ev": 4.079, "insulator_gap_ev": 7.304, "density_g_cm3": 3.674, "optical_permittivity": 2.572}, "standard_errors_of_sampling": {"electron_barrier_ev": 0.194, "hole_barrier_ev": 0.191, "insulator_gap_ev": 0.138, "density_g_cm3": 0.039, "optical_permittivity": 0.018}, "standard_deviation_between_stacks_ev": 0.549, "with_the_glass_edges_from": {"r2scan": {"electron_barrier_ev": 1.424, "hole_barrier_ev": 2.141}, "hse06": {"electron_barrier_ev": 1.616, "hole_barrier_ev": 2.938}, "dielectric_dependent_pbe0_at_rest": {"electron_barrier_ev": 2.379, "hole_barrier_ev": 4.231}}, "partly_crystallised_but_counted_with_the_rest": {"stacks": "0 of 10", "cells_of_the_glass": "0 of 6"}, "definitions": "The barrier for holes is the channel's valence edge less the insulator's, and that for electrons is the insulator's conduction edge less the channel's. By our own rule, the glass's valence edge passes over one filled level for every 20 anions, which in oxides usually puts it 0.2 to 0.7 eV under the highest, and with nitrogen can put it further. Its conduction edge passes over up to as many empty levels that are spread over fewer than ten atoms.", "run_times": ["r²SCAN and HSE06 on the channel's crystal in our DFT code (8 atoms): 120 s on 16 vCPUs (Intel Xeon).", "melt, quench and vibrations of the glass with PET-MAD, 6 runs (104 atoms): 977 to 2,021 s each on 4 vCPUs (AMD EPYC, Intel Xeon).", "r²SCAN relaxation of the glass in our DFT code, 6 runs (104 atoms): 149 to 1,485 s each on 16 vCPUs (AMD EPYC, Intel Xeon).", "levels of the glass in our DFT code, once with HSE06 and twice with dielectric-dependent PBE0, 6 runs (104 atoms): 160 to 282 s each on 16 vCPUs (AMD EPYC).", "melt and quench of the insulator on the channel with PET-MAD, 10 runs (221 atoms): 828 to 1,440 s each on 16 vCPUs (AMD EPYC).", "r²SCAN relaxation of the stack in our DFT code, 10 runs (221 atoms): 149 to 398 s each on 16 vCPUs (AMD EPYC, Intel Xeon)."]}